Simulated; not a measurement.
{"formula": "Ba2ZnSi2O7", "space_group": "C2/c", "property": "self-trapping of a carrier as a small polaron", "of": {"carrier": "electron"}, "method": {"name": "r²SCAN supercell at one k-point, searched from several distortions in PBEsol, with the carrier's self-interaction avoided by taking its energy from an orbital of the distorted, neutral cell and its forces from a run with a twentieth of it, and corrected for the cell's size", "program": "VASP 6.6.1, with our DFT code for the permittivities, and pydefect 0.10.1 for the correction", "known_error": "In 34 cases in oxides and halides, of which only three were free holes, it agreed with measurement on whether a carrier traps itself."}, "notes": ["The supercell has 72 atoms, and its images lie 9.6 Å apart. In that cell, at one mean-value k-point, away from Γ, VASP relaxed two starting distortions with PBEsol, and then with r²SCAN the two lowest that stayed localised. In r²SCAN, at that k-point, the undistorted cell's lowest empty orbital is 52% on O, 32% on Ba and 13% on Zn, counting only what lies within spheres about the atoms, which would miss much of it if it is s-like. The electron's level is the energy of the lowest empty orbital of the distorted, neutral cell.", "A starting distortion around a single atom was calculated for Ba, and for no other element.", "The remaining notes are on the crystal's structure and ground state.", "The gap in r²SCAN is typically 20 to 30% too narrow, by our tests."], "values": {"trapping_energy_eV": 0.0}, "structure": {"cell": {"a": 8.44, "b": 10.74, "c": 8.448, "beta": 111.07}, "sites": [["Ba", "8f", 0.2263, 0.0424, 0.4738], ["Zn", "4e", 0, 0.7416, 0.25], ["Si", "8f", 0.1141, 0.2816, 0.1371], ["O", "4e", 0, 0.3333, 0.25], ["O", "8f", 0.0286, 0.3525, 0.9555], ["O", "8f", 0.1093, 0.1323, 0.1322], ["O", "8f", 0.199, 0.1573, 0.7649]], "relaxed_in": "r²SCAN", "starting_structure": "a measured one from the Crystallography Open Database"}, "ground_state": {"method": "r²SCAN", "program": "our DFT code", "energy_above_hull_meV_per_atom": 0, "magnetic_order": "none"}, "notes_on_the_results": {"notes": ["A localised electron is only metastable, and costs 0.20 eV more than a free one at the conduction-band bottom. So the trapping energy is given as 0. Its level lies 0.52 eV below that edge, and the distortion costs 0.72 eV.", "27% of its orbital is on one Ba, with 26% on another Ba, 4.4 Å away. The first Ba's 8 bonds to O, of 2.70 to 2.95 Å, lengthen by between 0.01 and 0.07 Å.", "These energies already include pydefect's correction for the cell's small size, mostly for the ions' polarisation beyond it. It lowers the electron's energy by 0.38 eV and deepens its level by 0.77 eV, but those parts depend on the supercell, and only the totals belong to the crystal. The correction uses a high-frequency permittivity of 3.0, and a static permittivity of 7.6 to 9.8 by axis."]}, "run_times": {"this_property": ["Our DFT code, r²SCAN single point (24 atoms, 30 k-points): 13 s on 4 vCPUs (AMD EPYC).", "Our DFT code, r²SCAN DFPT Γ-point phonons, permittivity and Born charges with their ground state (24 atoms, 30 k-points, further k-points of its own for the field's response): 55 s on 16 vCPUs (Intel Xeon).", "pydefect, finite-size charge corrections, 4 runs: 6 to 7 s each on 4 vCPUs (AMD EPYC), summing to 27 s."]}}